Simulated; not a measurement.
{"formula": "Ba2RhPd3Sn4", "space_group": "P-4m2", "property": "relaxed structure and formation energy", "method": {"name": "r²SCAN", "program": "dft", "known_error": "On alloys and other crystals with few anions or none in our tests, it missed measured formation enthalpies by 0.05 eV per atom and volumes by 1.5% on average. Its competing phases and elements may have used any of our builds. Put on one zero, their energies agreed within 0.13 meV per atom in nine of ten, but about one magnetic run in fifty ended in another state."}, "notes": ["A learned potential took the relaxation's first steps, and DFT finished it. No distortion of lower symmetry was looked for, except any that an order of spins or orbitals brings, so the crystal may be unstable against one.", "The values with spin–orbit coupling rest on a further run, with no atom moved. All the others leave it out.", "The hull is built from a list of measured and predicted phases of these elements, in the same method. Most of those were relaxed by a learned potential and then loosely by DFT, which in a few left the potential's cell as it was.", "In our tests the cohesive energies of 22 transition metals missed by 0.4 eV per atom on average, and a compound carries its elements' errors in proportion.", "The states at the Fermi level are averaged over about 0.1 eV.", "A label such as Pd1 counts that element's sites, in the structure's order.", "Our list of phases has no other structure of this formula, so none was compared.", "r²SCAN puts grey tin, the reference for Sn, about 0.1 eV per atom too far below white tin, the metal (against the real difference in Mehl et al., arXiv:2010.07168). So a metal's formation energy can be about 0.1 eV too high for each Sn atom, as our fit to measured intermetallics also finds, with a wide scatter. That changes its energy above the hull only where elemental Sn is a competing phase."], "values": {"formation_energy_eV_per_atom": -0.717, "energy_above_hull_meV_per_atom": 13, "cohesive_energy_eV_per_atom": 4.2, "band_gap_eV": 0.0, "states_at_fermi_level_per_eV_per_atom": 0.57, "unenhanced_sommerfeld_coefficient_mJ_per_K2_per_mol_of_atoms": 1.35, "density_g_per_cm3": 8.02, "volume_Å3_per_atom": 24.26, "magnetic_order": "none", "formation_energy_with_spin_orbit_eV_per_atom": -0.714, "band_gap_with_spin_orbit_eV": 0.0, "states_at_fermi_level_with_spin_orbit_per_eV_per_atom": 0.57, "dimensions_of_bonding": 3, "is_polar": false, "nearest_neighbours_Å": {"Pd–Sn": 2.67, "Rh–Sn": 2.67, "Ba–Rh": 3.57}, "neighbours": {"Ba": "2 Rh at 3.57 Å, 6 Pd (2 at 3.57 and 4 at 3.60 Å) and 8 Sn (4 at 3.63 and 4 at 3.64 Å) [1 more Sn at 3.92 Å]", "Rh": "4 Sn at 2.67 Å, 4 Pd at 3.34 Å and 4 Ba at 3.57 Å", "Pd1": "4 Sn at 2.67 Å, 4 Rh at 3.34 Å and 4 Ba at 3.57 Å", "Pd2": "5 Sn (4 at 2.75 and 1 at 2.78 Å) and 4 Ba at 3.60 Å", "Sn1 and Sn2": "4 Pd at 2.75 Å, 4 Sn at 3.34 Å and 4 Ba at 3.64 Å [distorted cuboctahedron]", "Sn3": "2 Rh at 2.67 Å, 3 Pd (2 at 2.67 and 1 at 2.78 Å) and 4 Ba at 3.63 Å [1 more Ba at 3.92 Å]"}, "lowest_mixture_of_other_formulas": [{"formula": "BaPd2Sn2", "space_group": "P2_1/m", "share_of_atoms": 0.75, "formation_energy_eV_per_atom": -0.752, "structure_is_from": "OQMD"}, {"formula": "BaRh2Sn2", "space_group": "I4/mmm", "share_of_atoms": 0.25, "formation_energy_eV_per_atom": -0.663, "structure_is_by_analogy": true}], "energy_above_that_mixture_meV_per_atom": 13}, "structure": {"cell": {"a": 4.719, "c": 10.89}, "sites": [["Ba", "2g", 0, 0.5, 0.2454], ["Rh", "1a", 0, 0, 0], ["Pd", "1b", 0.5, 0.5, 0], ["Pd", "2g", 0, 0.5, 0.6298], ["Sn", "1c", 0.5, 0.5, 0.5], ["Sn", "1d", 0, 0, 0.5], ["Sn", "2g", 0, 0.5, 0.8852]], "relaxed_in": "r²SCAN", "before_relaxation": {"source": "a calculated one from the Alexandria database", "space_group": "P-4m2", "cell": {"a": 4.743, "c": 11.003}, "sites": [["Ba", "2g", 0, 0.5, 0.2463], ["Rh", "1a", 0, 0, 0], ["Pd", "1b", 0.5, 0.5, 0], ["Pd", "2g", 0, 0.5, 0.6311], ["Sn", "1c", 0.5, 0.5, 0.5], ["Sn", "1d", 0, 0, 0.5], ["Sn", "2g", 0, 0.5, 0.8841]]}}, "notes_on_the_results": {"notes": ["The formation energy is relative to bcc Ba, fcc Rh, fcc Pd (ferromagnetic in r²SCAN, unlike the real metal; the moments lower that metal by about 10 meV per Pd atom) and grey Sn.", "No lower state came from starting with parallel or opposed spins."]}, "run_times": {"relaxation_and_ground_state": ["The learned potential PET-MAD, first guess at the structure, which DFT may not use (10 atoms): 11 s on 4 vCPUs (AMD EPYC).", "r²SCAN single point, 8 runs: from 13 s (10 atoms, 128 k-points, light settings) to 96 s (20 atoms, 64 k-points, spin-polarised, light settings) on 4 vCPUs (AMD EPYC), summing to 5.2 min.", "r²SCAN single point (20 atoms, 64 k-points, spin-polarised, light settings): 19 s on 16 vCPUs (AMD EPYC).", "r²SCAN relaxation (10 atoms, 192 k-points, 5 steps): 12 s on 16 vCPUs (AMD EPYC).", "r²SCAN single point with band energies (10 atoms, 196 k-points, bands at 93 k-points): 13 s on 16 vCPUs (AMD EPYC).", "r²SCAN single point with density of states (10 atoms, 72 k-points, 576-point k-mesh for the density of states): 30 s on 4 vCPUs (AMD EPYC).", "r²SCAN+SOC single point with density of states (10 atoms, 72 k-points, 576-point k-mesh for the density of states): 34 s on 16 vCPUs (AMD EPYC).", "Together these used 44 vCPU-minutes."]}}